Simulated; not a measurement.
{"formula": "Ca2BiF", "space_group": "P2_1/c", "property": "point defect", "of": {"defect": "interstitial Bi"}, "method": {"name": "HSE06 supercell at one k-point, with the atoms held where r²SCAN+rVV10 left them after a search in PBEsol, and corrected for its size", "program": "VASP 6.6.1, with our DFT code for the band gap and the permittivities, our DFT code for the step to the valence-band top, and pydefect 0.10.1 for the correction", "known_error": "This sort of defect wasn't checked systematically, but donors' levels deeper than 0.1 eV were 0.3 eV from measured ones on average, and anion vacancies' 0.5 eV. Any check of this hybrid's levels against measurement, here or in the notes, used r²SCAN's step from the supercell's highest filled level to the valence-band top. None was repeated with the hybrid's own step, which is used here. That step is calculated in our DFT code, and is taken to be the same in VASP."}, "notes": ["Charges from +3 to −3 were calculated, in a supercell of 48 atoms whose images lie 9.7 Å apart. There, at one mean-value k-point, away from Γ, VASP relaxed 31 defect structures with PBEsol, and then, with r²SCAN+rVV10, the best at each charge that the defect held. A relaxation stops, often at its first step in the second functional, once it is predicted to gain under 4 meV more in the first or 8 meV in the second, and that gain is counted. One that runs out of steps may have up to 50 meV left. The size correction (after Kumagai and Oba) uses a static permittivity of 13 to 29 by axis.", "Only its likeliest places were calculated, so a lower one may have been missed. Only the nearest neighbours are listed, so longer bonds may be left out.", "The remaining notes are on the crystal's structure and ground state.", "Without spin–orbit coupling, the gap in r²SCAN+rVV10 of a compound of Pb, Bi or Po can be far wider than the real one, as it is in PbTe and Bi₂Te₃.", "With spin–orbit coupling a gap in r²SCAN+rVV10 is usually too narrow, so it needn't be nearer the real one than the gap without."], "caution": "Some of these results are doubtful; see the notes after them.", "values": {"host_band_gap_eV": 1.56, "stable_charges": [1, -1], "further_charges_may_be_stable": true, "transition_levels": [{"charges": "+1/-1", "above_valence_band_eV": 0.62, "below_conduction_band_eV": 0.94}]}, "structure": {"cell": {"a": 9.001, "b": 6.67, "c": 7.064, "beta": 101.91}, "sites": [["Ca", "4e", 0.0428, 0.2398, 0.3807], ["Ca", "4e", 0.3574, 0.5064, 0.2185], ["Bi", "4e", 0.2821, 0.5113, 0.688], ["F", "4e", 0.0993, 0.0449, 0.6561]], "relaxed_in": "r²SCAN+rVV10", "starting_structure": "a calculated one from the Alexandria database"}, "ground_state": {"method": "r²SCAN+rVV10", "program": "our DFT code", "energy_above_hull_meV_per_atom": 18, "magnetic_order": "none"}, "notes_on_the_results": {"notes": ["VASP then ran HSE06 on six of the defect's structures and on the perfect cell, with the atoms held. Those are the states that were stable in r²SCAN or might become so, and the hybrid hasn't tested any other charge. The valence-band top is the perfect cell's highest level, moved by HSE06's own step from its k-point to the true top, and the gap of 1.6 eV is HSE06's by our DFT code. These values leave out spin–orbit coupling, which narrows the ground state's gap by 0.42 eV. The step from the perfect cell's highest filled level to the valence-band top is 0.43 eV, by two HSE06 runs in our DFT code on r²SCAN+rVV10's structures: the perfect supercell at its one k-point, and the crystal's own cell on a k-mesh. Having only one k-point shifts that level, usually downwards through the exact exchange, and counting the step from it cancels that error.", "As the Fermi level rises through the gap, the defect's charge goes from +1 to −1. (+1/−1) lies 0.62 eV above the valence-band top and 0.94 eV below the conduction-band bottom. It takes more than one electron at once, but there the charge 0 lies 0.03 eV higher, so near that a negative U isn't shown.", "Counting from the valence-band top, the study from r²SCAN+rVV10's energies, in the same gap, has (+2/+1) at 0.04 eV; (+1/0) at 0.59 eV; (0/−1) at 0.60 eV. That study's figures are by VASP.", "At a charge of −1, it has 6 Ca at 3.02 to 3.54 Å, 2 Bi at 3.08 to 3.12 Å and 3 F at 3.34 to 3.67 Å, and 2 Bi atoms have moved 0.7 to 0.8 Å away from it. At a charge of +1, it has 5 Ca at 2.98 to 3.41 Å, 3 Bi at 3.20 to 3.35 Å and 1 F at 3.56 Å, and one Ca atom has moved 0.9 Å away from it.", "At a charge of +1 and −1 at least one starting structure didn't settle, or rearranged the whole cell, and is left out."]}, "run_times": {"this_property": ["Our DFT code, r²SCAN single point (16 atoms, 24 k-points): 14 s on 4 vCPUs (AMD EPYC).", "Our DFT code, r²SCAN single point (16 atoms, 90 k-points): 11 s on 16 vCPUs (AMD EPYC).", "Our DFT code, r²SCAN single point with band energies (16 atoms, 24 k-points, bands at 74 k-points): 17 s on 16 vCPUs (AMD EPYC).", "Our DFT code, r²SCAN single point with band energies, 3 runs (16 atoms): from 17 s (24 k-points, bands at 10 k-points) to 24 s (24 k-points, bands at 22 k-points) on 4 vCPUs (AMD EPYC), summing to 62 s.", "Our DFT code, HSE06 single point with band energies (16 atoms, 40 k-points, bands at 2 k-points): 2.1 min on 32 vCPUs (AMD EPYC).", "Our DFT code, r²SCAN DFPT Γ-point phonons, permittivity and Born charges with their ground state (16 atoms, 36 k-points, 100-point k-mesh for the density and further k-points of its own for the field's response): 2.0 min on 16 vCPUs (AMD EPYC).", "pydefect, finite-size charge corrections, 42 runs: 2 to 3 s each on 4 vCPUs (AMD EPYC), summing to 99 s.", "Our DFT code, HSE06 single point of the perfect supercell for the step to the valence-band top (48 atoms, 1 k-point): 32 s on 16 vCPUs (Intel Xeon).", "Our DFT code, HSE06 single point with band edges for the step to the valence-band top (16 atoms, 48 k-points): 61 s on 16 vCPUs (Intel Xeon).", "Its runs, timed or not, include those on the perfect crystal, and the semilocal search for the defect's structures."]}}